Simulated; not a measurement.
{"case": "O as an interstitial at the interface of NiSi(101) on Si(111)", "method": "The results below are calculated by density functional theory, and not measured. Each follows the name of its functional. The learned potential PET-MAD relaxed 314 starting structures. From its lowest, the roomiest holes and displacements of the best, r²SCAN in our DFT code (PAW, 500 eV, Gaussian smearing of 0.1 eV) relaxed 37 to 0.02 eV/Å on a shifted 3×3 k-mesh, and gave the listed sites' values on 6×6. The slab has a dipole correction. Its two ends are held, at the distance that PET-MAD's relaxation or else the clean cell gave, unless r²SCAN's stress across it was over 0.3 GPa and so reset that. HSE06, also in our DFT code, ran on the whole cell at r²SCAN's structures. Its value is its difference from r²SCAN on 4×4, added to r²SCAN's. Taking that on 3×3 instead moves the energies and shifts that are given by up to 0.02 eV. For 4 of HSE06's sites our DFT code warned that a state with a gap or unpaired electrons might lie lower, which wasn't pursued. Band edges are the bulk crystal's in the same functional, placed in the cell by the potential at its atoms. For the lower density, only each region's lowest site, and any undistorted rival of a distorted one, were relaxed again by r²SCAN in a wider cell, with spin where they had it and values on 3×3. The meshes leave a change of under about 0.03 eV between the densities unresolved. A site has spin only where a moment is given. Nothing has spin–orbit coupling.", "check_against_measurements": "This method failed its check against measurements: r²SCAN missed 14 segregation and partition energies at silicides and germanides by 0.46 eV (root mean square), against 0.28 eV for guessing zero, though nearly all of those rest on one study each and about half weren't at equilibrium. Its shifts at the lowest site missed 22 measured changes in the effective barrier, mostly at unknown densities of dopant, by 0.26 eV, against 0.29 eV for guessing no change, and had the right sign for only 11 of the 15 that were 0.1 eV or more. No measurement tested the segregation energy from the semiconductor's interior, which site is lowest, the barriers themselves, or any value in HSE06 or at the lower density.", "numerical_checks": "In 24 cases at contacts, r²SCAN single points in VASP came within 0.08 eV of our DFT code's for one segregation energy each and any shift, and a finer k-mesh moved those by up to 0.04 eV. A longer search found no lower site for that energy but for a form of Se in Si that only a dense sheet can take. A slab thinner by a fifth moved four dopants' energies at one contact by up to 0.07 eV from the semiconductor's interior and 0.13 eV from the metal's.", "limits": "This is one ordered interface at 0 K, with one dopant atom in each cell. It has no steps, dislocations, vacancies, clusters or second phases, which can dominate a real sample, and nothing tests whether so much of the dopant would dissolve.", "interface": "Calculated figures here are r²SCAN's, unless another method is named. NiSi (MnP type, space group Pnma, with a = 5.11, b = 3.35 and c = 5.57 Å before straining) is laid with its (101) face on Si(111), and its [1 0 −1] direction along the semiconductor's [1 0 −1]. The semiconductor has r²SCAN's own lattice, and the contact is strained to fit it, by +1.9% along that direction and −0.4% across it. That leaves it under a mean tension of 2.4 GPa, which a relaxed film lacks. That stress lowers a dopant's energy inside the contact by about 0.08 eV for each 5 Å³ that it adds, and does the opposite for one that shrinks the crystal. This orientation was picked because it fits a small cell, and needn't be the one in which a real film grows. The Si ends in a plane of 4 Si. The next plane has 4 Si, and the one over it 4 Ni and 2 Si. At the interface, 3 Si lie off the contact's own sites, and are counted with it. The bonds from the semiconductor to the contact, up to 1.2 times the sum of the covalent radii, are 4 Si–Si of 2.31 to 2.40 Å. The slab has 29 Å of the semiconductor under 15 Å of the contact. The contact's far face is held on the strained crystal's sites, and is bare. Hydrogen closes every bond of the semiconductor's far face. The learned potential PET-MAD searched over where each crystal ends and how the two lie, with single atoms of Ni and Si added or removed, and r²SCAN relaxed 10 of its lowest structures. The lowest of those was taken. Short anneals with that potential then found no lower arrangement of the same atoms. The search may have missed a lower structure, and kept only abrupt ones, so any mixing or further reaction of the two crystals is left out. The structure wasn't compared with a measured one.", "definitions": "The segregation energy is that of the cell with O on the lowest site found at the interface, less that with it on the lowest found in one side's interior, both as an interstitial. It is negative where the dopant prefers the interface, which reaches from about 3.1 Å under the boundary to 3.5 Å over it. The boundary is the height at which Si, below, meets NiSi. The energies in sites count from that lowest site at the interface. Every cell is neutral and has one dopant, so in an interior too the dopants form a sheet. Its carriers can pass to the other side, 1 to 2 nm away, so that reference isn't a bulk crystal's at a set Fermi level. The shift is the doped cell's barrier for electrons less the clean cell's, from the electrostatic potential at the deep atoms of each side, so that it includes any band bending in the first 1 to 2 nm. The barrier for holes changes by as much the other way. A barrier lies between the Fermi level and a band edge of bulk Si, and is negative where the Fermi level is in that band. O was also tried in place of Ni or Si, with DFT only where the potential put that near the lowest. Sites that replace different atoms are compared at the chemical potentials that the crystals Si and NiSi set.", "warnings": ["Some of these results are doubtful; see the notes after them."], "dopant_density_in_1e14_per_cm2": 1.95, "segregation_energy_eV": {"from the interior of Si": {"r2SCAN": -0.6, "HSE06": -0.58}, "from the interior of NiSi": {"r2SCAN": -3.19, "HSE06": -3.15}}, "electron_barrier_shift_eV": {"r2SCAN": -0.01, "HSE06": 0.0}, "lowest_site_at_the_interface": {"relaxed_in": "r2SCAN", "place": "the interface", "sort": "as an interstitial", "height_over_the_boundary_A": 0.1, "neighbours": "2 Si at 1.60 to 1.64 Å"}, "partition_energy_eV": {"inside NiSi less inside Si": {"r2SCAN": 2.59, "HSE06": 2.58}}, "barriers_eV": {"r2SCAN": {"clean": {"for electrons": 0.39, "for holes": 0.39}, "doped": {"for electrons": 0.38, "for holes": 0.4}}, "HSE06": {"clean": {"for electrons": 0.52, "for holes": 0.64}, "doped": {"for electrons": 0.52, "for holes": 0.64}}}, "at_a_lower_density_in_r2SCAN": {"dopant_density_in_1e14_per_cm2": 0.97, "segregation_energy_eV": {"from the interior of Si": -0.58, "from the interior of NiSi": -3.17}, "electron_barrier_shift_eV": -0.01, "neighbours_at_the_interface": "2 Si at 1.60 to 1.64 Å"}, "over_all_sorts_of_site_in_r2SCAN": {"lowest_sort": {"at the interface": "in place of Si", "inside Si": "as an interstitial", "inside NiSi": "in place of Ni"}, "segregation_energy_eV": {"from the interior of Si": -0.62, "from the interior of NiSi": -2.42}, "electron_barrier_shift_eV": -0.12}, "sites": [{"relaxed_in": "r2SCAN", "place": "the interior of Si", "sort": "as an interstitial", "height_over_the_boundary_A": -15.7, "neighbours": "2 Si at 1.61 Å", "counts_as_the_interface": false, "energy_eV": {"r2SCAN": 0.6, "HSE06": 0.58}}, {"relaxed_in": "r2SCAN", "place": "the interface", "sort": "as an interstitial", "height_over_the_boundary_A": 0.1, "neighbours": "2 Si at 1.60 to 1.64 Å", "counts_as_the_interface": true, "energy_eV": {"r2SCAN": 0.0, "HSE06": 0.0}, "electron_barrier_shift_eV": {"r2SCAN": -0.01, "HSE06": 0.0}}, {"relaxed_in": "r2SCAN", "place": "the interface", "sort": "as an interstitial", "height_over_the_boundary_A": 0.1, "neighbours": "2 Si at 1.60 to 1.63 Å", "counts_as_the_interface": true, "energy_eV": {"r2SCAN": 0.26}, "electron_barrier_shift_eV": {"r2SCAN": 0.02}}, {"relaxed_in": "r2SCAN", "place": "the interface", "sort": "as an interstitial", "height_over_the_boundary_A": 0.1, "neighbours": "2 Si at 1.63 to 1.65 Å", "counts_as_the_interface": true, "energy_eV": {"r2SCAN": 0.32}, "electron_barrier_shift_eV": {"r2SCAN": -0.05}}, {"relaxed_in": "r2SCAN", "place": "the interface", "sort": "as an interstitial", "height_over_the_boundary_A": 0.5, "neighbours": "2 Si at 1.61 to 1.69 Å", "counts_as_the_interface": true, "energy_eV": {"r2SCAN": 0.22}, "electron_barrier_shift_eV": {"r2SCAN": -0.08}}, {"relaxed_in": "r2SCAN", "place": "the first atomic layer of NiSi", "sort": "in place of Si", "height_over_the_boundary_A": 0.7, "neighbours": "2 Si at 1.72 to 1.79 Å and 1 Ni at 2.21 Å", "replaces_atom": 86, "counts_as_the_interface": true, "energy_eV": {"r2SCAN": -0.03, "HSE06": -0.04}, "electron_barrier_shift_eV": {"r2SCAN": -0.12, "HSE06": -0.09}}, {"relaxed_in": "r2SCAN", "place": "the interior of NiSi", "sort": "as an interstitial", "height_over_the_boundary_A": 7.1, "neighbours": "2 Si at 1.67 to 1.69 Å and 1 Ni at 1.88 Å", "counts_as_the_interface": false, "energy_eV": {"r2SCAN": 3.19, "HSE06": 3.15}}, {"relaxed_in": "r2SCAN", "place": "the interior of NiSi", "sort": "in place of Ni", "height_over_the_boundary_A": 7.8, "neighbours": "3 Si at 1.75 to 1.82 Å", "replaces_atom": 135, "moved_off_that_site_A": 1.2, "counts_as_the_interface": false, "energy_eV": {"r2SCAN": 2.43}}, {"relaxed_in": "r2SCAN", "place": "the interior of NiSi", "sort": "as an interstitial", "height_over_the_boundary_A": 9.3, "neighbours": "1 Si at 1.64 Å and 3 Ni at 1.92 to 2.01 Å", "counts_as_the_interface": false, "energy_eV": {"r2SCAN": 3.2}}, {"relaxed_in": "r2SCAN", "place": "the interior of NiSi", "sort": "in place of Ni", "height_over_the_boundary_A": 10.7, "neighbours": "3 Si at 1.75 to 1.82 Å", "replaces_atom": 118, "moved_off_that_site_A": 1.1, "counts_as_the_interface": false, "energy_eV": {"r2SCAN": 2.39}}], "change_in_an_electrons_potential_energy": {"about": "In r²SCAN, with the dopant on that lowest site: the median over the other atoms in slices of 4 Å, against the deep atoms of Si.", "height_over_the_boundary_A": [-30, -27, -23, -18, -14, -10, -6, -2, 2, 6, 10, 14, 16], "eV": [0.0, 0.0, 0.0, 0.0, 0.0, 0.0, 0.0, -0.03, 0.01, 0.0, 0.01, 0.01, 0.02]}, "structures": {"about": "Cartesian positions in Å, both relaxed in r²SCAN. The doped one has the lowest site at the interface, and began from PET-MAD's relaxed structure. Atoms count from 1.", "cell": [[0.0, 6.6678, 0.0], [-7.6993, 0.0, 0.0], [0.0, 0.0, 60.8106]], "boundary_z": 38.18, "held_atoms": [1, 2, 8, 9, 15, 16, 22, 23, 29, 30, 31, 32, 126, 127, 128, 129, 130, 131, 132, 133, 145, 146, 147, 148, 149, 150, 151, 152], "clean": ["Si -5.764 3.333 7.995", "Si -3.839 4.444 8.755", "Si -3.841 4.445 11.110", "Si -1.916 5.556 11.897", "Si -1.918 5.556 14.254", "Si -7.692 6.667 15.041", "Si -7.694 6.668 17.399", "Si -7.689 6.666 7.995", "Si -5.764 1.110 8.755", "Si -5.766 1.111 11.110", "Si -3.841 2.222 11.897", "Si -3.843 2.222 14.254", "Si -1.918 3.333 15.040", "Si -1.919 3.334 17.398", "Si -1.914 3.333 7.995", "Si -7.689 4.444 8.755", "Si -7.691 4.445 11.110", "Si -5.766 5.556 11.897", "Si -5.767 5.556 14.254", "Si -3.843 6.667 15.041", "Si -3.844 6.668 17.399", "Si -3.839 6.666 7.995", "Si -1.914 1.110 8.755", "Si -1.916 1.111 11.110", "Si -7.691 2.222 11.897", "Si -7.692 2.222 14.254", "Si -5.768 3.333 15.040", "Si -5.769 3.334 17.398", "H -5.764 3.333 6.500", "H -7.689 6.666 6.500", "H -1.914 3.333 6.500", "H -3.839 6.666 6.500", "Si -5.769 1.111 18.185", "Si -5.771 1.112 20.543", "Si -3.846 2.223 21.330", "Si -3.848 2.224 23.688", "Si -1.924 3.335 24.477", "Si -1.927 3.335 26.836", "Si -7.701 4.447 27.620", "Si -7.705 4.447 29.979", "Si -5.787 5.563 30.772", "Si -7.694 4.445 18.184", "Si -7.695 4.445 20.542", "Si -5.770 5.556 21.327", "Si -5.771 5.556 23.684", "Si -3.848 6.668 24.470", "Si -3.850 6.668 26.827", "Si -1.921 1.106 27.607", "Si -1.919 1.102 29.961", "Si -7.706 2.220 30.753", "Si -1.919 1.111 18.186", "Si -1.921 1.112 20.544", "Si -7.696 2.223 21.331", "Si -7.697 2.224 23.690", "Si -5.772 3.335 24.477", "Si -5.774 3.337 26.837", "Si -3.850 4.451 27.625", "Si -3.853 4.455 29.987", "Si -1.925 5.557 30.784", "Si -3.844 4.445 18.184", "Si -3.845 4.445 20.541", "Si -1.921 5.556 21.329", "Si -1.922 5.557 23.686", "Si -7.695 6.667 24.469", "Si -7.695 6.666 26.825", "Si -5.773 1.112 27.617", "Si -5.773 1.114 29.975", "Si -3.835 2.222 30.738", "Si -5.798 5.563 33.134", "Si -3.870 0.010 33.894", "Si -3.900 0.019 36.244", "Si -2.466 1.166 39.442", "Si -7.708 2.221 33.108", "Si -5.756 3.308 33.832", "Si -5.720 3.309 36.163", "Si -3.847 4.466 37.010", "Si -4.459 4.518 39.267", "Si -1.931 5.559 33.153", "Si -0.018 0.022 33.955", "Si -0.022 0.046 36.338", "Si -5.736 1.171 39.537", "Si -3.822 2.220 33.085", "Si -1.918 3.331 33.937", "Si -1.917 3.329 36.315", "Si -7.625 4.435 36.931", "Si -6.796 4.504 39.088", "Ni -0.251 4.511 40.892", "Ni -4.119 6.390 40.586", "Ni -2.935 6.154 42.953", "Ni -6.649 4.504 42.990", "Si -1.287 4.507 42.937", "Si -6.411 6.209 41.332", "Si -1.841 6.068 40.905", "Si -4.433 4.504 42.044", "Ni -4.482 4.506 44.382", "Ni -0.663 6.203 44.421", "Si -2.921 6.168 45.222", "Si -6.087 6.167 44.586", "Si -0.969 4.506 45.960", "Ni -0.275 1.161 40.704", "Ni -4.120 2.625 40.572", "Ni -2.932 2.857 42.950", "Ni -6.735 1.175 43.041", "Si -1.319 1.171 42.796", "Si -6.422 2.802 41.316", "Si -1.830 2.938 40.898", "Si -4.513 1.179 42.290", "Ni -4.459 1.173 44.488", "Ni -0.663 2.810 44.419", "Si -2.919 2.846 45.221", "Si -6.087 2.845 44.589", "Si -0.984 1.173 45.986", "Si -5.783 1.142 37.133", "Si -2.011 1.109 37.122", "Ni -7.106 6.168 46.731", "Ni -3.223 4.506 46.779", "Si -5.490 4.506 46.557", "Ni -0.964 4.506 48.223", "Ni -4.854 6.166 48.154", "Ni -3.620 6.172 50.486", "Ni -7.413 4.506 50.539", "Si -1.994 4.506 50.356", "Si -7.100 6.171 48.990", "Si -2.577 6.169 48.375", "Si -5.177 4.506 49.728", "Ni -5.131 4.506 51.980", "Ni -1.325 6.173 51.924", "Ni -0.077 6.173 54.255", "Ni -3.883 4.506 54.311", "Si -6.162 4.506 54.104", "Si -3.571 6.173 52.748", "Si -6.744 6.173 52.130", "Si -1.636 4.506 53.486", "Ni -7.107 2.845 46.732", "Ni -3.230 1.173 46.799", "Si -5.508 1.172 46.588", "Ni -0.968 1.173 48.227", "Ni -4.854 2.846 48.154", "Ni -3.620 2.840 50.486", "Ni -7.413 1.172 50.532", "Si -1.996 1.172 50.365", "Si -7.100 2.842 48.990", "Si -2.577 2.843 48.376", "Si -5.171 1.172 49.724", "Ni -5.131 1.172 51.980", "Ni -1.325 2.839 51.924", "Ni -0.077 2.839 54.255", "Ni -3.883 1.172 54.311", "Si -6.162 1.172 54.104", "Si -3.571 2.839 52.748", "Si -6.744 2.839 52.130", "Si -1.636 1.172 53.486"], "doped": ["Si -5.764 3.333 7.733", "Si -3.839 4.444 8.493", "Si -3.847 4.448 10.848", "Si -1.923 5.559 11.635", "Si -1.930 5.562 13.992", "Si -7.705 6.673 14.779", "Si -7.712 6.676 17.136", "Si -7.689 6.666 7.733", "Si -5.764 1.110 8.492", "Si -5.772 1.114 10.847", "Si -3.848 2.225 11.635", "Si -3.855 2.228 13.992", "Si -1.931 3.339 14.778", "Si -1.937 3.342 17.136", "Si -1.914 3.333 7.733", "Si -7.689 4.444 8.493", "Si -7.697 4.448 10.848", "Si -5.773 5.559 11.635", "Si -5.780 5.562 13.992", "Si -3.856 6.673 14.779", "Si -3.862 6.676 17.136", "Si -3.839 6.666 7.733", "Si -1.914 1.110 8.492", "Si -1.922 1.114 10.847", "Si -7.698 2.225 11.635", "Si -7.704 2.228 13.992", "Si -5.780 3.340 14.778", "Si -5.787 3.343 17.136", "H -5.764 3.333 6.238", "H -7.689 6.666 6.238", "H -1.914 3.333 6.238", "H -3.839 6.666 6.238", "Si -5.788 1.120 17.923", "Si -5.795 1.123 20.281", "Si -3.871 2.234 21.067", "Si -3.878 2.237 23.425", "Si -1.955 3.348 24.214", "Si -1.962 3.350 26.573", "Si -7.736 4.462 27.357", "Si -7.745 4.464 29.715", "Si -5.827 5.593 30.497", "Si -7.713 4.454 17.923", "Si -7.720 4.457 20.281", "Si -5.795 5.568 21.065", "Si -5.801 5.571 23.423", "Si -3.879 6.682 24.212", "Si -3.886 6.685 26.570", "Si -1.958 1.123 27.352", "Si -1.961 1.120 29.708", "Si -7.750 2.242 30.506", "Si -1.939 1.120 17.923", "Si -1.945 1.123 20.281", "Si -7.721 2.234 21.067", "Si -7.728 2.237 23.425", "Si -5.804 3.349 24.209", "Si -5.812 3.353 26.565", "Si -3.891 4.463 27.357", "Si -3.901 4.466 29.715", "Si -1.975 5.563 30.501", "Si -3.863 4.454 17.923", "Si -3.869 4.457 20.281", "Si -1.946 5.568 21.069", "Si -1.952 5.571 23.427", "Si -7.726 6.682 24.211", "Si -7.730 6.684 26.569", "Si -5.809 1.135 27.359", "Si -5.813 1.144 29.718", "Si -3.872 2.241 30.497", "Si -5.844 5.606 32.853", "Si -3.898 0.020 33.642", "Si -3.904 0.006 36.001", "Si -2.464 1.156 39.376", "Si -7.759 2.246 32.868", "Si -5.801 3.366 33.549", "Si -5.759 3.392 35.866", "Si -3.897 4.474 36.860", "Si -4.497 4.513 39.162", "Si -1.993 5.551 32.859", "Si -0.102 0.020 33.652", "Si -0.135 0.024 36.020", "Si -5.711 1.181 39.778", "Si -3.860 2.243 32.854", "Si -1.961 3.350 33.733", "Si -1.953 3.350 36.141", "Si -7.648 4.454 36.775", "Si -6.839 4.511 38.982", "Ni -0.246 4.501 40.833", "Ni -4.108 6.342 40.582", "Ni -2.922 6.144 42.949", "Ni -6.657 4.508 42.987", "Si -1.278 4.503 42.905", "Si -6.426 6.173 41.348", "Si -1.824 6.079 40.879", "Si -4.423 4.507 42.049", "Ni -4.479 4.503 44.383", "Ni -0.660 6.194 44.414", "Si -2.914 6.161 45.219", "Si -6.081 6.165 44.592", "Si -0.968 4.503 45.961", "Ni -0.277 1.168 40.774", "Ni -4.105 2.675 40.588", "Ni -2.921 2.862 42.946", "Ni -6.719 1.164 43.058", "Si -1.320 1.168 42.815", "Si -6.430 2.832 41.365", "Si -1.824 2.922 40.869", "Si -4.474 1.170 42.285", "Ni -4.452 1.171 44.488", "Ni -0.660 2.812 44.412", "Si -2.914 2.847 45.217", "Si -6.083 2.842 44.588", "Si -0.976 1.170 45.980", "Si -5.868 1.160 36.573", "Si -2.058 1.127 36.969", "Ni -7.103 6.164 46.730", "Ni -3.219 4.504 46.781", "Si -5.486 4.504 46.554", "Ni -0.960 4.505 48.223", "Ni -4.851 6.164 48.153", "Ni -3.618 6.173 50.484", "Ni -7.412 4.505 50.536", "Si -1.993 4.505 50.356", "Si -7.100 6.171 48.988", "Si -2.573 6.169 48.373", "Si -5.174 4.505 49.730", "Ni -5.131 4.506 51.980", "Ni -1.325 6.173 51.924", "Ni -0.077 6.173 54.255", "Ni -3.883 4.506 54.311", "Si -6.162 4.506 54.104", "Si -3.571 6.173 52.748", "Si -6.744 6.173 52.130", "Si -1.636 4.506 53.486", "Ni -7.103 2.845 46.730", "Ni -3.224 1.171 46.791", "Si -5.505 1.171 46.591", "Ni -0.965 1.171 48.222", "Ni -4.851 2.845 48.154", "Ni -3.618 2.837 50.484", "Ni -7.411 1.172 50.532", "Si -1.993 1.171 50.362", "Si -7.100 2.840 48.988", "Si -2.573 2.841 48.374", "Si -5.170 1.171 49.724", "Ni -5.131 1.172 51.980", "Ni -1.325 2.839 51.924", "Ni -0.077 2.839 54.255", "Ni -3.883 1.172 54.311", "Si -6.162 1.172 54.104", "Si -3.571 2.839 52.748", "Si -6.744 2.839 52.130", "Si -1.636 1.172 53.486", "O -6.009 1.266 38.204"]}, "notes_on_the_results": {"warnings": ["Inside NiSi, r²SCAN puts O 0.80 eV lower in place of Ni, so the main value from there isn't counted from its lowest site."]}, "run_times": ["r²SCAN relaxation in our DFT code, 46 runs (152 to 305 atoms): 206 to 706 s each on 16 vCPUs (AMD EPYC, Intel Xeon).", "search of the dopant's sites with the learned potential PET-MAD (152 atoms): 679 s on 16 vCPUs (AMD EPYC).", "r²SCAN single point in our DFT code, 28 runs (2 to 305 atoms): 3 to 630 s each on 16 vCPUs (AMD EPYC).", "HSE06 single point in our DFT code, 10 runs (152 to 153 atoms): 274 to 482 s each on 32 vCPUs (AMD EPYC).", "HSE06 single point in our DFT code (2 atoms): 7 s on 16 vCPUs (AMD EPYC).", "r²SCAN band edges of a bulk crystal in our DFT code, 2 runs (2 atoms): 5 s each on 16 vCPUs (AMD EPYC).", "HSE06 band edges of a bulk crystal in our DFT code (2 atoms): 7 s on 16 vCPUs (AMD EPYC)."]}